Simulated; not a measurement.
{"formula": "C7H11ClN2O2S", "space_group": "P-1", "property": "relaxed structure and formation energy", "method": {"name": "r²SCAN+rVV10", "program": "dft", "known_error": "On molecular and organic crystals with hydrogen in our tests, none with a Hubbard U, it put 14 formation energies 0.1 eV per atom below their measured enthalpies, and made volumes 5% too small, on average. Its competing phases and elements may have used any of our builds. Put on one zero, their energies agreed within 0.13 meV per atom in nine of ten, but about one magnetic run in fifty ended in another state."}, "notes": ["The hull is built from a list of measured and predicted phases of these elements, in the same method. Most of those were relaxed by a learned potential and then loosely by DFT, which in a few left the potential's cell as it was.", "The formation energy leaves out zero-point energy, which matters with so much hydrogen, and in our tests those of compounds rich in N–H bonds lay 0.06 to 0.19 eV per atom below their measured enthalpies.", "The cohesive energy is relative to free atoms, and not to free molecules.", "An organic compound can lie far above the hull and still keep, since its bonds change only over high barriers.", "The groups are judged by their atoms' distances, and leave out bonds to metals.", "A label such as C1 counts that element's sites, in the structure's order.", "The formation energy is relative to graphite, H₂ molecules, O₂ molecules, N₂ molecules, orthorhombic S₈ and Cl₂ molecules.", "Our list of phases has no other structure of this formula, so none was compared.", "In a crystal of molecules, the gap in r²SCAN+rVV10 was typically 35 to 45% narrower than by G₀W₀ in our tests."], "values": {"formation_energy_eV_per_atom": -0.282, "energy_above_hull_meV_per_atom": 233, "cohesive_energy_eV_per_atom": 4.42, "band_gap_eV": 3.49, "gap_is_direct": false, "least_direct_gap_eV": 3.51, "density_g_per_cm3": 1.57, "volume_Å3_per_atom": 9.81, "magnetic_order": "none", "covalent_groups_of_non_metals_per_formula_unit": {"C7H11N2O2S": 1}, "dimensions_of_bonding": 0, "is_polar": false, "nearest_neighbours_Å": {"H–N": 1.07, "C–H": 1.08, "C–N": 1.32, "C–O": 1.32, "C–S": 1.73, "H–Cl": 1.9}, "neighbours": {"C1": "2 N at 1.32 and 1.35 Å (122° apart) and 1 S at 1.73 Å", "C2 and C4": "1 O at 1.32 Å, 1 N at 1.33 to 1.36 Å and 1 C at 1.38 to 1.40 Å", "C3": "3 H at 1.09 Å and 1 S at 1.81 Å", "C5 and C7": "3 H at 1.08 to 1.09 Å and 1 O at 1.45 Å", "C6": "1 H at 1.08 Å and 2 C at 1.38 and 1.40 Å (C–C–C 116°)", "H1, H3, H4, H5, H6, H7, H8, H9, H10 and H11": "1 C at 1.08 to 1.09 Å", "H2": "1 N at 1.07 Å, facing 1 Cl at 1.90 Å (N–H···Cl 175°)", "O1 and O2": "2 C at 1.32 to 1.45 Å (116 to 117° apart)", "N1": "1 H at 1.07 Å and 2 C at 1.35 and 1.36 Å (C–N–C 120°)", "N2": "2 C at 1.32 and 1.33 Å (118° apart)", "S": "2 C at 1.73 and 1.81 Å (100° apart)", "Cl": "1 H at 1.90 Å"}, "lowest_mixture_of_other_formulas": [{"formula": "C", "share_of_atoms": 0.285}, {"formula": "NH4Cl", "space_group": "P-43m", "share_of_atoms": 0.25, "formation_energy_eV_per_atom": -0.706, "structure_is_from": "the Materials Project"}, {"formula": "H2O", "space_group": "R-3", "share_of_atoms": 0.167, "formation_energy_eV_per_atom": -1.067, "structure_is_from": "the Materials Project"}, {"formula": "(NH4)2CO3·H2O", "space_group": "Pnma", "share_of_atoms": 0.118, "formation_energy_eV_per_atom": -0.855, "structure_is_from": "OQMD"}, {"formula": "(NH4)2S5", "space_group": "P2_1/c", "share_of_atoms": 0.104, "formation_energy_eV_per_atom": -0.3, "structure_is_from": "the Materials Project"}, {"formula": "(NH4)2S", "space_group": "Fm-3m", "share_of_atoms": 0.076, "formation_energy_eV_per_atom": -0.377, "structure_is_from": "OQMD"}], "energy_above_that_mixture_meV_per_atom": 233}, "measured": ["Measured at 100 K: a = 6.693 Å, b = 8.471 Å, c = 8.812 Å, α = 79.77°, β = 87.29° and γ = 84.49° (Hemamalini and Fun, Acta Crystallographica E, 2010; COD 2224910). The relaxed volume is 3.8% smaller. In the measured cell, the relaxed fractional coordinates put every atom but H within 0.06 Å of its measured place, and every H within 0.21 Å. A measured place of H is often rough, above all where it was found with X-rays, which hardly see H and put it too near the atom that it is bonded to.", "Measured: volume 10.19 Å³/atom (100 K, diffraction)."], "structure": {"cell": {"a": 6.583, "b": 8.412, "c": 8.685, "alpha": 80.32, "beta": 86.1, "gamma": 83.79}, "sites": [["C", "2i", 0.067, 0.2976, 0.4458], ["C", "2i", 0.0952, 0.8655, 0.3459], ["C", "2i", 0.1947, 0.4972, 0.1881], ["C", "2i", 0.213, 0.8187, 0.6005], ["C", "2i", 0.2385, 0.0273, 0.1258], ["C", "2i", 0.2397, 0.8914, 0.4442], ["C", "2i", 0.3231, 0.7558, 0.8577], ["H", "2i", 0.0348, 0.547, 0.1848], ["H", "2i", 0.1668, 0.2497, 0.6758], ["H", "2i", 0.1757, 0.7921, 0.913], ["H", "2i", 0.2, 0.0661, 0.0048], ["H", "2i", 0.224, 0.4036, 0.1144], ["H", "2i", 0.2297, 0.1324, 0.1851], ["H", "2i", 0.2981, 0.5907, 0.1509], ["H", "2i", 0.3361, 0.6263, 0.853], ["H", "2i", 0.3673, 0.9607, 0.4037], ["H", "2i", 0.389, 0.9586, 0.1344], ["H", "2i", 0.4474, 0.7864, 0.9197], ["O", "2i", 0.0843, 0.9233, 0.1957], ["O", "2i", 0.3427, 0.8457, 0.7006], ["N", "2i", 0.0581, 0.2271, 0.5978], ["N", "2i", 0.0634, 0.7261, 0.6544], ["S", "2i", 0.2612, 0.4219, 0.3872], ["Cl", "2i", 0.362, 0.3088, 0.8024]], "relaxed_in": "r²SCAN+rVV10", "before_relaxation": {"source": "a measured one from the Crystallography Open Database", "space_group": "P-1", "cell": {"a": 6.693, "b": 8.471, "c": 8.812, "alpha": 79.77, "beta": 87.29, "gamma": 84.49}, "sites": [["C", "2i", 0.0672, 0.2987, 0.449], ["C", "2i", 0.0918, 0.8646, 0.3465], ["C", "2i", 0.1949, 0.4974, 0.1933], ["C", "2i", 0.2115, 0.815, 0.5979], ["C", "2i", 0.2314, 0.0275, 0.128], ["C", "2i", 0.236, 0.8888, 0.444], ["C", "2i", 0.3256, 0.7515, 0.8538], ["H", "2i", 0.0563, 0.5391, 0.1894], ["H", "2i", 0.16, 0.242, 0.669], ["H", "2i", 0.2001, 0.786, 0.9002], ["H", "2i", 0.2041, 0.0656, 0.0211], ["H", "2i", 0.2161, 0.4114, 0.135], ["H", "2i", 0.2299, 0.1176, 0.1806], ["H", "2i", 0.2778, 0.5817, 0.1502], ["H", "2i", 0.3305, 0.6384, 0.8513], ["H", "2i", 0.3426, 0.9501, 0.4099], ["H", "2i", 0.361, 0.9679, 0.1365], ["H", "2i", 0.4342, 0.7717, 0.9131], ["O", "2i", 0.0785, 0.9235, 0.1972], ["O", "2i", 0.3441, 0.8405, 0.6967], ["N", "2i", 0.0596, 0.2279, 0.599], ["N", "2i", 0.0634, 0.7232, 0.652], ["S", "2i", 0.2597, 0.4222, 0.3919], ["Cl", "2i", 0.3625, 0.3031, 0.8036]]}}, "notes_on_the_results": {"notes": ["DFT reaches this structure both by itself and after a learned potential has taken the relaxation's first steps. No distortion of lower symmetry was looked for, except any that an order of spins or orbitals brings, so the crystal may be unstable against one.", "The strongest bonds, judged by their lengths, form separate C₇H₁₁O₂N₂S groups and single Cl atoms, and the shortest contact between those is H–Cl at 1.90 Å. Between atoms other than H it is N–Cl at 2.97 Å.", "No moments survive from a start with parallel spins.", "The band gap is indirect, from the zone-boundary point k = (0, 0, 0.5) to a point near k = (−0.29, 0.21, 0.3). The least direct gap lies at the zone-boundary point k = (0, 0, 0.5). Here k is in the reciprocal axes of the conventional cell."]}, "run_times": {"relaxation_and_ground_state": ["The learned potential PET-MAD, first guess at the structure, which DFT may not use (48 atoms): 39 s on 4 vCPUs (AMD EPYC).", "r²SCAN+rVV10 single point, 2 runs (48 atoms, 24 k-points, spin-polarised): 14 to 15 s each on 16 vCPUs (AMD EPYC).", "r²SCAN+rVV10 relaxation, 5 runs (48 atoms): from 10 s (24 k-points, 2 steps) to 28 s (24 k-points, 13 steps) on 16 vCPUs (AMD EPYC), summing to 1.7 min.", "r²SCAN+rVV10 single point with band energies, 2 runs (48 atoms, 24 k-points): 11 s (bands at 22 k-points) and 19 s (bands at 86 k-points) on 16 vCPUs (AMD EPYC).", "Together these used 46 vCPU-minutes."]}}